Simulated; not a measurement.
{"formula": "MgAgAu14", "space_group": "P4/mmm", "property": "Mössbauer parameters", "of": {"nucleus": "197Au"}, "method": {"name": "r²SCAN", "program": "dft", "known_error": "Those of linear gold(I) were 11 to 38% too small, and those of square-planar gold(III) up to 1.9 mm/s off, most of all where the measured one is near zero."}, "notes": ["Spin–orbit coupling is left out, which can move the gradients at and beside Au. In our tests it moved some heavy elements' by next to nothing, and Bi's in Bi₂Se₃ by over half."], "caution": "Some of these results are doubtful; see the notes after them.", "structure": {"cell": {"a": 5.807, "c": 8.278}, "sites": [["Mg", "1a", 0, 0, 0], ["Ag", "1c", 0.5, 0.5, 0], ["Au", "1b", 0, 0, 0.5], ["Au", "1d", 0.5, 0.5, 0.5], ["Au", "2e", 0, 0.5, 0.5], ["Au", "2f", 0, 0.5, 0], ["Au", "8r", 0.2482, 0.2482, 0.2468]], "relaxed_in": "r²SCAN", "starting_structure": "a calculated one from the Alexandria database"}, "values": {"sites": {"Au1": {"isomer_shift_mm_per_s": null, "quadrupole_splitting_mm_per_s": null}, "Au2": {"isomer_shift_mm_per_s": null, "quadrupole_splitting_mm_per_s": 0.24}, "Au3": {"isomer_shift_mm_per_s": null, "quadrupole_splitting_mm_per_s": null}, "Au4": {"isomer_shift_mm_per_s": null, "quadrupole_splitting_mm_per_s": 1.03, "Vzz_1e21_V_per_m2": 8.96, "asymmetry": 0.72, "Vzz_axis": "at right angles to c (towards a neighbouring Mg)"}, "Au5": {"isomer_shift_mm_per_s": null, "quadrupole_splitting_mm_per_s": 0.52, "Vzz_1e21_V_per_m2": 4.5, "asymmetry": 0.7, "Vzz_axis": "along its bonds to Au and Mg"}}}, "ground_state": {"method": "r²SCAN", "program": "dft", "energy_above_hull_meV_per_atom": 5, "magnetic_order": "none"}, "notes_on_the_results": {"notes": ["The parameters are for atoms at rest. Velocities are for the γ ray of 77.3 keV. The splitting has the sign of eQVzz, for the ground level's tabulated quadrupole moment Q of +547 mb (Stone, IAEA, INDC(NDS)-0833, 2021). A site's number counts its element's sites in the structure's order.", "At Au1 the isomer shift comes out as −1.04 mm/s.", "At Au1 the calculation gives a quadrupole splitting of −0.10 mm/s, from Vzz = −0.95 along c and η = 0 (a coarser mesh of k-points changes it by 0.12 mm/s), with Vzz in 10²¹ V/m². The mesh changes the quadrupole splitting by more than its size, so it isn't given as a value.", "At Au2 the isomer shift comes out as −0.35 mm/s.", "At Au2, a coarser mesh of k-points changes the quadrupole splitting by 0.08 mm/s.", "So its gradient, in 10²¹ V/m², isn't given as a value: Vzz = +2.30 along c and η = 0.", "At Au3 the isomer shift comes out as −0.84 mm/s.", "At Au3 the calculation gives a quadrupole splitting of +0.01 mm/s, from Vzz = +0.113 along c and η = 0.32 (a coarser mesh of k-points changes it by 0.08 mm/s), with Vzz in 10²¹ V/m². The mesh changes the quadrupole splitting by more than its size, so it isn't given as a value.", "At Au4 the isomer shift comes out as +0.35 mm/s.", "At Au5 the isomer shift comes out as −0.17 mm/s.", "At Au5, a coarser mesh of k-points changes the quadrupole splitting by 0.05 mm/s.", "By Löwdin's projections in the DFT code, Au2's d orbitals hold 9.80 electrons, and dxy + dx²−y² − (dxz + dyz)/2 − dz² is 0.00, with z along the axis of Vzz; Au4's d orbitals hold 9.78 electrons, and dxy + dx²−y² − (dxz + dyz)/2 − dz² is 0.00, with z along the axis of Vzz; Au5's d orbitals hold 9.78 electrons, and dxy + dx²−y² − (dxz + dyz)/2 − dz² is 0.00, with z along the axis of Vzz. These counts move charge from anions to cations, so they compare only between sites with like neighbours, and to about 0.03 electron. A positive imbalance makes Vzz more positive, but uneven p orbitals, which aren't counted, often outweigh it.", "The isomer shift is against a source in Pt, from the density at the nucleus by a straight line that is fitted to the measured shifts of 12 sites. It misses those by nearly a fifth of their range, so the shift isn't given as a value."]}, "run_times": {"this_property": ["r²SCAN single point with electric field gradients (16 atoms, 640 k-points): 44 s on 4 vCPUs (Intel Xeon).", "r²SCAN single point with electric field gradients on a coarser k-mesh as a check (16 atoms, 288 k-points): 87 s on 4 vCPUs (Intel Xeon).", "r²SCAN single point (16 atoms, 768 k-points): 45 s on 16 vCPUs (Intel Xeon).", "Together these used 21 vCPU-minutes."]}}